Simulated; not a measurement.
{"formula": "RbLiCmO3", "space_group": "Cmcm", "property": "electric field gradients and quadrupole couplings", "method": {"name": "r²SCAN", "program": "dft", "known_error": "In our tests on 74 crystals, none a known magnet or with a U, 83 quadrupole couplings lay typically 10% from the measured ones, but small ones can be far off, and in four salts with nearly degenerate d orbitals Fe's Mössbauer splittings were mostly 1.6 to 3 times too large."}, "notes": ["The gradients are for atoms at rest. Vzz is the tensor's principal value of largest size. A coupling is the size of eQVzz/h, for the isotope's tabulated quadrupole moment Q (Stone, IAEA, INDC(NDS)-0833, 2021). A site's number counts its element's sites in the structure's order.", "Spin–orbit coupling is left out, which can move the gradients at and beside Cm. In our tests it moved some heavy elements' by next to nothing, and Bi's in Bi₂Se₃ by over half.", "The gradients are those of the magnetic state, whose order, uneven filling of the orbitals or slight distortion can give a site a gradient or an asymmetry that the structure's symmetry forbids. Where it makes a site's atoms differ, the largest is given. An NQR line leaves out the hyperfine field of that order, which would split it.", "The remaining notes are on the crystal's structure and ground state.", "Nearly all the compounds of Cm from which the hull is built are copies of like elements' compounds, so a missing competing phase is likelier than usual.", "A partly filled 5f shell has several states in r²SCAN, and a calculation can end in one that is up to 0.1 eV per atom above the lowest, with another gap and another ranking of the magnetic orders.", "The ground state's moments on curium are the spins alone, without the orbital moments that spin–orbit coupling brings. The real moments on curium, and their order, may be quite different, or they may vanish.", "r²SCAN can choose the wrong magnetic order in a metal."], "caution": "Some of these results are doubtful; see the notes after them.", "values": {"sites": {"Rb": {"Vzz_1e21_V_per_m2": 5.09, "asymmetry": 0.2, "isotope": "87Rb", "quadrupole_coupling_size_MHz": 16.4, "highest_NQR_line_MHz": 8.27}, "Li": {"Vzz_1e21_V_per_m2": 0.13, "asymmetry": 0.17, "Vzz_axis": "along b", "isotope": "7Li", "quadrupole_coupling_size_MHz": 0.126, "highest_NQR_line_MHz": 0.063}, "Cm": {"Vzz_1e21_V_per_m2": null}, "O1": {"Vzz_1e21_V_per_m2": 1.49, "asymmetry": 0.68, "isotope": "17O", "quadrupole_coupling_size_MHz": 0.924, "highest_NQR_line_MHz": 0.258}, "O2": {"Vzz_1e21_V_per_m2": 4.48, "asymmetry": 0.22, "isotope": "17O", "quadrupole_coupling_size_MHz": 2.77, "highest_NQR_line_MHz": 0.824}}}, "structure": {"cell": {"a": 3.526, "b": 12.184, "c": 8.982}, "sites": [["Rb", "4c", 0, 0.2666, 0.25], ["Li", "4c", 0, 0.5422, 0.25], ["Cm", "4a", 0, 0, 0], ["O", "4c", 0, 0.9665, 0.25], ["O", "8f", 0, 0.393, 0.5559]], "relaxed_in": "r²SCAN", "starting_structure": "a guess, made by putting other elements into another crystal's structure, with its cell estimated from like compounds, by learned potentials and a fit to DFT's volumes"}, "ground_state": {"method": "r²SCAN", "program": "dft", "energy_above_hull_meV_per_atom": 0, "magnetic_order": "ferromagnetic", "kind_of_order_is_decided_in_this_method": false}, "notes_on_the_results": {"notes": ["In 10²¹ V/m², Vzz comes out as +64.1 (asymmetry 0.32) at Cm. That isn't given as a value, since the f shell may be partly filled, and this calculation can't be relied on for which of its orbitals are filled.", "At Rb, O1 and O2, a coarser mesh of k-points may change the gradient by up to a quarter, or by 0.04 × 10²¹ V/m² where it is small.", "The remaining notes are on the crystal's structure and ground state.", "The magnetic order is undecided, since an order that lay near or below parallel spins in rougher runs has no final run on this structure.", "The gap depends on the magnetic order: on the k-points of the final runs in r²SCAN, an order with opposed spins at +7.0 meV per Cm has a gap of about 0.4 eV, where the given order has none.", "A distortion to a lower symmetry strains the crystal by up to 1.3% and shifts atoms by up to 0.08 Å, which is averaged out in the structure that is given.", "r²SCAN puts the filled 5f levels of curium too high and the empty ones too low, which can close a gap, and then makes its magnetic order unreliable. Such salts are usually insulators, so the real crystal may well have a gap."]}, "run_times": {"this_property": ["r²SCAN single point with electric field gradients, 2 runs (24 atoms, spin-polarised): 3.0 min (240 k-points) and 5.1 min (525 k-points) on 16 vCPUs (Intel Xeon)."]}}